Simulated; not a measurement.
{"material": "Cu3P", "space_group": "P-3m1 (164)", "method": "Plane-wave PAW DFT in our DFT code, on a perfect, fully ordered crystal, which may really be disordered, or stable only at another pressure or temperature. The main method, r²SCAN, relaxed it at 0 K within its space group, and searched its primitive cell for a lower electronic or magnetic state. Its Fermi surface is in r²SCAN, PBEsol, LAK (the meta-GGA of Lebeda, Aschebrock and Kümmel) and HSE06, all from that structure and any moments, with no further search. Spin–orbit coupling is left out unless it's named. The interpolated bands were cut into sheets at a row of energies, for a thermal mean at 295 K, and Chambers's formula was summed over the electrons' semiclassical orbits on them, without magnetic breakdown. Except in any section on phonons, the scattering isn't calculated. Every state is assumed to have either the same mean free path λ or the same relaxation time, whose size then cancels from the weak-field Hall coefficient.", "definitions": "The Hall tensor R is that of E = (R B) × J, and is negative for electrons. Its mean is a third of its trace. The Hall density is 1/|eR|, from that mean, and counts the carriers only for a single round pocket. ρλ is the resistivity times an equal path, and its mean is that of the mean conductivity. The Hall mobility is the size of the mean R over the mean resistivity, so in an anisotropic metal it mixes directions. It's left out where the anisotropy is extreme, or puts it above the mobility for every choice of axes. The ballistic conductance is per area of the named plane. x lies along a, y in the plane of a and b, and z at right angles to both.", "tests": "Our tests, as shares of a Hall tensor's largest component (or of 0.5e-10 m³/C, if that is more), for assumed scattering: in the main method, finer meshes and sheets moved about 4,000 metals' tensors at 0 K by a median 0.3%, about one in 100 by over 10%, and the worst by 56%. Our own sum over the triangles stands in for the orbits where the usual sheets failed, where ρλ differs over tenfold between directions, or where the tensors at 0 and 295 K lie very far apart. In PBEsol, VASP with BoltzTraP2 repeated 131 cells of up to 8 atoms within a median 2.5% for equal paths and 5% for equal times, though a tenth were over about 20% off, and the worst 73%. The finer settings moved the mean transverse magnetoresistance at 100 T nm by a median 0.3% of itself and up to 20%, where it's over 0.001%. HSE06's k-mesh is twice as coarse as the others', and neither it nor the phonons' meshes were tested.", "lab_check": "Our Hall coefficients missed their lab check, which was fixed beforehand for equal paths. In 15 nonmagnetic compounds at room temperature, two of them silicides and none an aluminide, the main method's differed from the measured ones by a median 59%, with one sign wrong, and 5 of 14 elements' signs were wrong too. For equal times the compounds' differed by 57%, with no sign wrong. With the phonons' own scattering they differed by 39%, with no sign wrong, in the 14 that gave a value. Most of the measurements are of films or were read off figures, and three doubtful ones were left out. Other studies of three of our worst misses, which we looked for only afterwards, differ from those used by up to tenfold and lie nearer to ours, so these figures may overstate our errors up to twofold.", "doubts": ["Some of these results are doubtful; see the notes after them."], "with_the_phonons'_scattering": {"method": "The linearised Boltzmann equation was solved at 295 K, at each functional's own 0 K lattice and without spin–orbit coupling, with harmonic phonons and their couplings from density-functional perturbation theory. It leaves out thermal expansion, anharmonicity, defects and all other scattering. The mean free path is ρλ over the resistivity, averaged over three axes.", "no_result": {"r²SCAN": "Its harmonic phonons have imaginary modes, of up to 1.1i meV, beside which the scattering has no converged value."}}, "Hall_coefficient_at_295_K_for_assumed_scattering_1e-10_m3_C": {"r²SCAN": {"equal_mean_free_paths": {"field along a": 0.545, "field along c": 3.77, "mean": 1.62}, "equal_relaxation_times": {"field along a": -0.531, "field along c": 1.37, "mean": 0.101}}, "PBEsol": {"equal_mean_free_paths": {"field along a": 0.704, "field along c": 3.45, "mean": 1.62}, "equal_relaxation_times": {"field along a": -0.369, "field along c": 1.61, "mean": 0.292}}, "LAK": {"equal_mean_free_paths": {"field along a": 0.52, "field along c": 4.06, "mean": 1.7}, "equal_relaxation_times": {"field along a": -0.536, "field along c": 1.46, "mean": 0.131}}, "HSE06": {"equal_mean_free_paths": {"field along a": -0.059, "field along c": 4.66, "mean": 1.51}, "equal_relaxation_times": {"field along a": -1.3, "field along c": 1.33, "mean": -0.425}}}, "its_mean_for_equal_paths": {"sign": "All 4 methods with a value have it positive, though they share that assumption.", "range_across_methods_1e-10_m3_C": 0.19, "as_percent_of_their_mean_size": 12.0, "equal_times_give_the_opposite_sign_in": ["HSE06"]}, "from_that_mean": {"r²SCAN": {"sign": "as of holes", "Hall_density_1e22_per_cm3": 3.86, "Hall_density_per_atom": 0.484, "Hall_mobility_for_each_nm_of_path_cm2_V_s": 1.18}, "PBEsol": {"sign": "as of holes", "Hall_density_1e22_per_cm3": 3.86, "Hall_density_per_atom": 0.485, "Hall_mobility_for_each_nm_of_path_cm2_V_s": 1.23}, "LAK": {"sign": "as of holes", "Hall_density_1e22_per_cm3": 3.67, "Hall_density_per_atom": 0.462, "Hall_mobility_for_each_nm_of_path_cm2_V_s": 1.19}}, "by_band_in_r²SCAN_for_equal_paths": {"about": "The bands near the Fermi level, upwards in energy, but for those with next to no part. Two that a screw axis sticks together on a face of the zone count as one.", "bands": [{"percent_of_the_conductivity": 0.1, "part_of_the_mean_Hall_coefficient_1e-10_m3_C": 0.047}, {"percent_of_the_conductivity": 4.3, "part_of_the_mean_Hall_coefficient_1e-10_m3_C": 0.472}, {"percent_of_the_conductivity": 7.3, "part_of_the_mean_Hall_coefficient_1e-10_m3_C": 0.448}, {"percent_of_the_conductivity": 14.7, "part_of_the_mean_Hall_coefficient_1e-10_m3_C": 0.686}, {"percent_of_the_conductivity": 23.8, "part_of_the_mean_Hall_coefficient_1e-10_m3_C": 0.822}, {"percent_of_the_conductivity": 49.9, "part_of_the_mean_Hall_coefficient_1e-10_m3_C": -0.857}]}, "magnetoresistance": {"about": "The rise of the resistivity in a field, in % and to no finer than 0.001, for equal paths. It depends only on the field times the path. A mean is over fields and currents along x, y and z. These values have no lab check.", "transverse_mean": {"r²SCAN": {"100 T nm": 0.93, "1000 T nm": 32.0}, "PBEsol": {"100 T nm": 0.98, "1000 T nm": 32.0}, "LAK": {"100 T nm": 0.97, "1000 T nm": 32.0}, "HSE06": {"100 T nm": 1.0, "1000 T nm": 34.0}}, "longitudinal_mean": {"r²SCAN": {"100 T nm": 0.38, "1000 T nm": 13.0}, "PBEsol": {"100 T nm": 0.41, "1000 T nm": 13.0}, "LAK": {"100 T nm": 0.4, "1000 T nm": 13.0}, "HSE06": {"100 T nm": 0.37, "1000 T nm": 13.0}}, "in_r²SCAN_at_100_T_nm": {"field along x": {"current along x": 0.32, "current along y": 0.52, "current along z": 1.2}, "field along y": {"current along x": 0.52, "current along y": 0.33, "current along z": 1.2}, "field along z": {"current along x": 1.0, "current along y": 1.0, "current along z": 0.49}}}, "Fermi_surface": {"r²SCAN": {"rho_lambda_1e-16_ohm_m2": {"along a": 12.6, "along c": 17.0, "mean": 13.8}, "mean_speed_1e5_m_s": 7.23, "ballistic_conductance_1e15_S_m2": {"(0001)": 0.451, "(10-10)": 0.575, "(11-20)": 0.566, "(10-11)": 0.575}}, "PBEsol": {"rho_lambda_1e-16_ohm_m2": {"along a": 12.2, "along c": 15.8, "mean": 13.2}, "mean_speed_1e5_m_s": 7.15, "ballistic_conductance_1e15_S_m2": {"(0001)": 0.482, "(10-10)": 0.594, "(11-20)": 0.588, "(10-11)": 0.595}}, "LAK": {"rho_lambda_1e-16_ohm_m2": {"along a": 12.9, "along c": 18.1, "mean": 14.3}, "mean_speed_1e5_m_s": 6.97, "ballistic_conductance_1e15_S_m2": {"(0001)": 0.427, "(10-10)": 0.558, "(11-20)": 0.547, "(10-11)": 0.556}}, "HSE06": {"rho_lambda_1e-16_ohm_m2": {"along a": 14.0, "along c": 20.2, "mean": 15.6}, "mean_speed_1e5_m_s": 7.94, "ballistic_conductance_1e15_S_m2": {"(0001)": 0.389, "(10-10)": 0.515, "(11-20)": 0.504, "(10-11)": 0.512}}}, "at_0_K": {"Hall_coefficient_1e-10_m3_C": {"r²SCAN": {"equal_mean_free_paths": {"field along a": 0.468, "field along c": 3.76, "mean": 1.56}, "equal_relaxation_times": {"field along a": -0.563, "field along c": 1.37, "mean": 0.082}}}, "largest_change_of_a_component_with_finer_meshes_and_sheets_in_r²SCAN": {"equal_mean_free_paths": {"1e-10_m3_C": 0.002, "percent_of_the_largest_component": 0.1}, "equal_relaxation_times": {"1e-10_m3_C": 0.005, "percent_of_the_largest_component": 0.4}}}, "copper_calculated_likewise": {"Hall_coefficient_at_295_K_1e-10_m3_C": {"with_the_phonons'_scattering": {"r²SCAN": -0.399, "PBEsol": -0.389, "RPBE": -0.477}, "equal_mean_free_paths": {"r²SCAN": -0.357, "PBEsol": -0.358, "LAK": -0.35, "HSE06": -0.375}, "equal_relaxation_times": {"r²SCAN": -0.452, "PBEsol": -0.453, "LAK": -0.444, "HSE06": -0.472}}, "transverse_magnetoresistance_at_100_T_nm_percent": {"r²SCAN": 0.027, "PBEsol": 0.027, "LAK": 0.027, "HSE06": 0.028}}, "structure_in_r²SCAN": {"conventional_cell": {"lengths_A": [3.9994, 3.9994, 7.2556], "angles_deg": [90.0, 90.0, 120.0]}, "primitive_vectors_A": [[3.9994, 0.0, 0.0], [-1.9997, 3.4636, 0.0], [0.0, 0.0, 7.2556]], "fractional_sites": [["Cu", 0.0, 0.0, 0.1836], ["Cu", 0.0, 0.0, 0.8164], ["Cu", 0.3333, 0.6667, 0.0279], ["Cu", 0.6667, 0.3333, 0.9721], ["Cu", 0.3333, 0.6667, 0.3816], ["Cu", 0.6667, 0.3333, 0.6184], ["P", 0.3333, 0.6667, 0.7093], ["P", 0.6667, 0.3333, 0.2907]]}, "notes_on_the_results": {"doubts": ["Its lattice has imaginary harmonic phonons at 295 K in r²SCAN, of up to 1.1i meV. Whether the real crystal keeps this structure wasn't calculated. In r²SCAN the program warned that its phonons hadn't converged with their meshes.", "For a field along at least one axis, the Hall coefficient's sign depends on the scattering."]}, "run_times": ["r²SCAN relaxation of the crystal, with a search for lower electronic states, in our DFT code (8 atoms): 163 s on 32 vCPUs (Intel Xeon).", "r²SCAN Fermi sheets at 295 K, with their orbits in a magnetic field, in our DFT code (8 atoms): 177 s on 16 vCPUs (Intel Xeon).", "r²SCAN Fermi sheets at 0 K, with their orbits in a magnetic field, in our DFT code, 2 runs (8 atoms): 22 to 86 s each on 16 vCPUs (AMD EPYC 9755, Intel Xeon).", "PBEsol Fermi sheets at 295 K, with their orbits in a magnetic field, in our DFT code (8 atoms): 81 s on 16 vCPUs (Intel Xeon).", "LAK Fermi sheets at 295 K, with their orbits in a magnetic field, in our DFT code (8 atoms): 141 s on 16 vCPUs (Intel Xeon).", "HSE06 Fermi sheets at 295 K, with their orbits in a magnetic field, in our DFT code (8 atoms): 201 s on 16 vCPUs (AMD EPYC 9755).", "r²SCAN phonons and their Hall coefficient, in our DFT code (8 atoms): 2,620 s on 32 vCPUs (AMD EPYC 9755)."]}